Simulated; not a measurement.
{"material": "BaZr₀.₅Sn₀.₅O₃/Sr₀.₅Pb₀.₅SnO₃ on BaSnO₃(001)", "family": "junctions of perovskite oxides", "design": {"substrate": "BaSnO3", "face": "001", "first": "BaZr0.5Sn0.5O3", "second": "Sr0.5Pb0.5SnO3"}, "junction": "BaZr₀.₅Sn₀.₅O₃/Sr₀.₅Pb₀.₅SnO₃ on BaSnO₃(001)", "structure": "perovskite", "substrate": "BaSnO₃", "face": "(001)", "method": {"program": "dft", "version": "0.2.0 for most permittivities and relaxations of superlattices", "settings": "PAW at 520 eV. Each layer is relaxed in r²SCAN as a strained bulk crystal. Its band edges are those of a dielectric-dependent hybrid, which is PBE0 with its share of exact exchange set once to the inverse of the layer's electronic permittivity in r²SCAN. r²SCAN adds the shifts from a finer k-mesh and from spin–orbit coupling. The potentials at the atoms of an r²SCAN superlattice line up the two layers, whose middles are held while the interfaces relax, and the barriers are the mean of its two interfaces'."}, "check_against_measurements": {"summary": "The barrier for holes was compared with five measured junctions (Schafranek et al., 2011; Treske et al., 2015; Baniecki et al., 2017; Kim et al., 2019; Hoffmann et al., 2026), which are too few for a verdict. Two of the five are photoemission values that their authors think 0.3 and 0.4 eV too small, and two more junctions were left out since laboratories disagree. Its mean error was 0.58 eV in a value, more than the measured values' mean size of 0.34 eV, and 0.43 eV in a change between two junctions, which beats predicting no change (0.73 eV) only through one of the five. Two barriers calculated as 1.1 eV were measured as 0.16 and 0.30 eV, and one calculated as −0.54 eV as 0.15 eV. HSE06, which hadn't been chosen beforehand, did better on the same five, with 0.37 eV in a value and 0.16 eV in a change. The barrier for electrons did worse than predicting no change, with a mean error of 1.2 eV on six junctions, whose values were derived from valence offsets and gaps, or from tunnelling fits that their authors call underestimates (Kim et al., 2017 and 2019; Cho et al., 2021). Alloys and the gaps are unchecked.", "properties": {"barrier for holes": {"bar": "missed, with too few cases, an error in a change of 0.43 eV, against a bar of 0.35 and 0.73 for predicting no change, and an error in a value of 0.58 eV, against a bar of 0.17", "least_change_taken_as_resolved": "0.75 eV"}}, "failed": {"barrier for electrons": "an error in a change of 0.83 eV, against a bar of 0.13 and 0.27 for predicting no change"}}, "warnings": "An alloy is one small ordered cell, the interfaces are undoped, and the atoms don't vibrate. Whether a layer could be grown, or would relax its strain, separate or take another structure, is untested. Each bulk layer keeps a centre of inversion, so a ferroelectric is calculated unpolarised. The superlattice's free planes can polarise. In five junctions with a titanate, barring their moves in the plane changed the r²SCAN line-up by up to 0.05 eV. Relaxed in the DFT code's r²SCAN, eleven alloys' lattice constants lay from 0.1% below to 0.8% above the interpolated ones, so an alloy's strains can be out by that much. Two B cations in equal amounts are in rock-salt order, whose gap may be far from a random alloy's. The layers share an AO plane at one interface and a BO₂ plane at the other, and the barriers are the mean of the two. Those planes leave no charge even where the cations' valences differ, so any electron gas is left out.", "definitions": "The barrier for electrons is the second layer's conduction edge less the first's, and that for holes is the first's valence edge less the second's. Of the four methods, the last is the result, and the only one that the check against measurements speaks of. The substrate only sets the lattice in the plane. Strain is positive under tension, against a lattice that in an alloy is interpolated linearly between calculated ones.", "barriers_from_the_first_layer_into_the_second_eV": {"r²SCAN": {"electrons": -2.416, "holes": -0.444}, "HSE06": {"electrons": -2.604, "holes": -0.651}, "dielectric-dependent hybrid": {"electrons": -2.69, "holes": -0.775}, "that hybrid with spin–orbit coupling": {"electrons": -2.704, "holes": -0.775}}, "calculated_alignment": "straddling (type I)", "layers": [{"material": "BaZr₀.₅Sn₀.₅O₃", "is_an_ordered_model_of_an_alloy": true, "strains_along_the_cell_vectors_in_the_plane_percent": [-0.9, -0.9], "principal_strains_in_the_plane_percent": [-0.9, -0.9], "strain_along_the_growth_percent": 0.47, "mean_bonds_A": {"Zr–O": 2.087, "Sn–O": 2.063}, "mean_B_O_B_angles_degrees": {"in the plane": 180.0, "across the plane": 179.9}, "electronic_permittivity_r2scan": 4.27, "share_of_exact_exchange": 0.234, "orbitals_of_the_edges_r2scan": {"valence": {"O 2p": 1.0}, "conduction": {"O 2s": 0.174, "O 2p": 0.116, "Zr 5s": 0.008, "Zr 4d": 0.288, "Sn 5s": 0.407, "Ba 5p": 0.006}}, "gap_eV": {"r²SCAN": 4.92, "HSE06": 5.991, "dielectric-dependent hybrid": 6.585, "that hybrid with spin–orbit coupling": 6.586}, "structure_before_relaxing_A": {"symbols": ["O", "O", "O", "O", "O", "O", "O", "O", "O", "O", "O", "O", "Zr", "Sn", "Sn", "Zr", "Ba", "Ba", "Ba", "Ba"], "cell": [[5.842, 0.0, 0.0], [0.0, 5.842, 0.0], [0.0, 0.0, 8.381294]], "positions": [[1.31445, 1.60655, -0.209552], [4.23545, 1.31445, 0.209552], [1.60655, 4.52755, -0.209552], [4.52755, 4.23545, 0.209552], [0.292072, 0.0, 2.095323], [2.628928, 2.921, 2.095323], [1.31445, 1.60655, 4.400199], [4.23545, 1.31445, 3.981095], [1.60655, 4.52755, 4.400199], [4.52755, 4.23545, 3.981095], [-0.292072, 0.0, 6.28597], [3.213072, 2.921, 6.28597], [0.0, 0.0, 0.0], [2.921, 2.921, 0.0], [0.0, 0.0, 4.190647], [2.921, 2.921, 4.190647], [2.921, 0.0, 2.095323], [0.0, 2.921, 2.095323], [2.921, 0.0, 6.28597], [0.0, 2.921, 6.28597]]}, "structure_after_relaxing_A": {"symbols": ["O", "O", "O", "O", "O", "O", "O", "O", "O", "O", "O", "O", "Zr", "Sn", "Sn", "Zr", "Ba", "Ba", "Ba", "Ba"], "cell": [[5.842, 0.0, 0.0], [0.0, 5.842, 0.0], [-9.6e-05, 0.0, 8.37522]], "positions": [[1.469682, 1.469628, 8.37433], [4.372379, 1.469784, 0.000894], [1.469526, 4.372216, 8.374326], [4.372222, 4.372372, 0.00089], [0.001102, 6.6e-05, 2.104084], [2.91985, 2.921066, 2.083526], [1.451331, 1.451216, 4.188504], [4.39073, 1.451372, 4.18672], [1.451175, 4.390628, 4.1885], [4.390574, 4.390784, 4.186716], [5.840802, -6.6e-05, 6.271136], [2.922054, 2.920934, 6.291694], [0.0, -0.0, -0.0], [2.921, 2.921, -0.0], [-4.8e-05, 0.0, 4.18761], [2.920952, 2.921, 4.18761], [2.920957, -3.3e-05, 2.093798], [-5e-06, 2.920967, 2.093812], [2.920947, 3.3e-05, 6.281422], [-9e-05, 2.921033, 6.281408]]}}, {"material": "Sr₀.₅Pb₀.₅SnO₃", "is_an_ordered_model_of_an_alloy": true, "strains_along_the_cell_vectors_in_the_plane_percent": [1.76, 1.76], "principal_strains_in_the_plane_percent": [1.76, 1.76], "strain_along_the_growth_percent": -1.55, "mean_bonds_A": {"Sn–O": 2.077}, "mean_B_O_B_angles_degrees": {"in the plane": 160.9, "across the plane": 156.2}, "electronic_permittivity_r2scan": 4.77, "share_of_exact_exchange": 0.21, "orbitals_of_the_edges_r2scan": {"valence": {"O 2p": 0.808, "Pb 6s": 0.183}, "conduction": {"O 2s": 0.145, "O 2p": 0.269, "Sn 5s": 0.53, "Sr 5s": 0.016, "Pb 6s": 0.037}}, "gap_eV": {"r²SCAN": 2.059, "HSE06": 2.735, "dielectric-dependent hybrid": 3.12, "that hybrid with spin–orbit coupling": 3.108}, "structure_before_relaxing_A": {"symbols": ["O", "O", "O", "O", "O", "O", "O", "O", "O", "O", "O", "O", "Sn", "Sn", "Sn", "Sn", "Sr", "Pb", "Sr", "Pb"], "cell": [[5.842, 0.0, 0.0], [0.0, 5.842, 0.0], [0.0, 0.0, 8.034487]], "positions": [[1.31445, 1.60655, -0.200862], [4.23545, 1.31445, 0.200862], [1.60655, 4.52755, -0.200862], [4.52755, 4.23545, 0.200862], [0.2921, 0.0, 2.008622], [2.6289, 2.921, 2.008622], [1.31445, 1.60655, 4.218106], [4.23545, 1.31445, 3.816381], [1.60655, 4.52755, 4.218106], [4.52755, 4.23545, 3.816381], [-0.2921, 0.0, 6.025865], [3.2131, 2.921, 6.025865], [0.0, 0.0, 0.0], [2.921, 2.921, 0.0], [0.0, 0.0, 4.017243], [2.921, 2.921, 4.017243], [2.921, 0.0, 2.008622], [0.0, 2.921, 2.008622], [2.921, 0.0, 6.025865], [0.0, 2.921, 6.025865]]}, "structure_after_relaxing_A": {"symbols": ["O", "O", "O", "O", "O", "O", "O", "O", "O", "O", "O", "O", "Sn", "Sn", "Sn", "Sn", "Sr", "Pb", "Sr", "Pb"], "cell": [[5.842, 0.0, 0.0], [0.0, 5.842, 0.0], [0.0, 0.0, 7.993477]], "positions": [[1.385673, 1.534747, 7.667731], [4.26379, 1.346906, 0.311753], [1.57821, 4.495094, 7.681724], [4.456327, 4.307253, 0.325746], [0.430973, 0.035413, 1.998369], [2.516845, 2.988093, 1.998369], [1.385673, 1.534747, 4.322485], [4.26379, 1.346906, 3.684985], [1.57821, 4.495094, 4.308492], [4.456327, 4.307253, 3.670992], [5.411027, -0.035413, 5.995108], [3.325155, 2.853907, 5.995108], [0.0, 0.0, -0.0], [2.921, 2.921, -0.0], [0.0, 0.0, 3.996739], [2.921, 2.921, 3.996739], [2.942005, -0.102795, 1.998369], [-0.109724, 2.857091, 1.998369], [2.899995, 0.102795, 5.995108], [0.109724, 2.984909, 5.995108]]}}], "superlattice": {"thicknesses_A": {"BaZr₀.₅Sn₀.₅O₃": 23.0, "Sr₀.₅Pb₀.₅SnO₃": 26.0}, "atoms_held": [1, 3, 6, 8, 11, 14, 17, 20, 23, 26, 29, 31, 34, 36, 39, 42, 45, 48, 51, 53, 56, 59, 63, 66, 70, 73, 76, 79, 82, 85, 89, 92, 95, 98, 102, 105, 108, 111, 115, 118], "structure_before_relaxing_A": {"symbols": ["O", "O", "O", "O", "O", "O", "O", "O", "O", "O", "O", "O", "O", "O", "O", "O", "O", "O", "O", "O", "O", "O", "O", "O", "O", "O", "O", "O", "O", "O", "O", "O", "O", "Zr", "Zr", "Zr", "Sn", "Sn", "Sn", "Sn", "Sn", "Zr", "Zr", "Zr", "Ba", "Ba", "Ba", "Ba", "Ba", "Ba", "Ba", "Ba", "Ba", "Ba", "Ba", "O", "O", "O", "O", "O", "O", "O", "O", "O", "O", "O", "O", "O", "O", "O", "O", "O", "O", "O", "O", "O", "O", "O", "O", "O", "O", "O", "O", "O", "O", "O", "O", "O", "O", "O", "O", "O", "O", "O", "Sn", "Sn", "Sn", "Sn", "Sn", "Sn", "Sn", "Sn", "Sn", "Sn", "Sn", "Sn", "Sn", "Sr", "Sr", "Sr", "Pb", "Pb", "Pb", "Sr", "Sr", "Sr", "Sr", "Pb", "Pb", "Pb"], "cell": [[5.842, 0.0, 0.0], [0.0, 5.842, 0.0], [-0.000264, 0.0, 49.010655]], "positions": [[1.469514, 1.469628, 49.009765], [1.469682, 1.469628, 8.37433], [1.469586, 1.469628, 16.74955], [4.372283, 1.469784, 8.376114], [4.372187, 1.469784, 16.751334], [1.469358, 4.372216, 49.009761], [1.469526, 4.372216, 8.374326], [1.46943, 4.372216, 16.749546], [4.372126, 4.372372, 8.37611], [4.37203, 4.372372, 16.75133], [0.001102, 6.6e-05, 2.104084], [0.001006, 6.6e-05, 10.479304], [0.00091, 6.6e-05, 18.854524], [2.91985, 2.921066, 2.083526], [2.919754, 2.921066, 10.458746], [2.919658, 2.921066, 18.833966], [1.451331, 1.451216, 4.188504], [1.451235, 1.451216, 12.563724], [1.451139, 1.451216, 20.938944], [4.39073, 1.451372, 4.18672], [4.390634, 1.451372, 12.56194], [4.390538, 1.451372, 20.93716], [1.451175, 4.390628, 4.1885], [1.451079, 4.390628, 12.56372], [1.450983, 4.390628, 20.93894], [4.390574, 4.390784, 4.186716], [4.390478, 4.390784, 12.561936], [4.390382, 4.390784, 20.937156], [5.840802, 5.841934, 6.271136], [5.840706, 5.841934, 14.646356], [2.922054, 2.920934, 6.291694], [2.921958, 2.920934, 14.666914], [2.921862, 2.920934, 23.042134], [-0.0, -0.0, 0.0], [5.841904, -0.0, 8.37522], [5.841808, -0.0, 16.75044], [2.920904, 2.921, 8.37522], [2.920808, 2.921, 16.75044], [5.841952, -0.0, 4.18761], [5.841856, -0.0, 12.56283], [5.84176, -0.0, 20.93805], [2.920952, 2.921, 4.18761], [2.920856, 2.921, 12.56283], [2.92076, 2.921, 20.93805], [2.920957, 5.841967, 2.093798], [2.920861, 5.841967, 10.469018], [2.920765, 5.841967, 18.844238], [-5e-06, 2.920967, 2.093812], [5.841899, 2.920967, 10.469032], [5.841803, 2.920967, 18.844252], [2.920947, 3.3e-05, 6.281422], [2.920851, 3.3e-05, 14.656642], [5.84191, 2.921033, 6.281408], [5.841814, 2.921033, 14.656628], [5.841718, 2.921033, 23.031848], [1.385409, 1.534747, 24.704478], [1.385409, 1.534747, 32.697955], [1.385409, 1.534747, 40.691432], [4.263526, 1.346906, 25.341977], [4.263526, 1.346906, 33.335454], [4.263526, 1.346906, 41.328931], [4.26379, 1.346906, 0.311753], [1.577946, 4.495094, 24.718471], [1.577946, 4.495094, 32.711948], [1.577946, 4.495094, 40.705425], [4.456063, 4.307253, 25.35597], [4.456063, 4.307253, 33.349447], [4.456063, 4.307253, 41.342924], [4.456327, 4.307253, 0.325746], [0.430709, 0.035413, 27.028593], [0.430709, 0.035413, 35.02207], [0.430709, 0.035413, 43.015547], [2.516581, 2.988093, 27.028593], [2.516581, 2.988093, 35.02207], [2.516581, 2.988093, 43.015547], [1.385409, 1.534747, 29.352709], [1.385409, 1.534747, 37.346186], [1.385409, 1.534747, 45.339663], [4.263526, 1.346906, 28.715209], [4.263526, 1.346906, 36.708686], [4.263526, 1.346906, 44.702163], [1.577946, 4.495094, 29.338716], [1.577946, 4.495094, 37.332193], [1.577946, 4.495094, 45.32567], [4.456063, 4.307253, 28.701216], [4.456063, 4.307253, 36.694693], [4.456063, 4.307253, 44.68817], [5.410763, 5.806587, 23.031855], [5.410763, 5.806587, 31.025332], [5.410763, 5.806587, 39.018809], [5.410763, 5.806587, 47.012286], [3.324891, 2.853907, 31.025332], [3.324891, 2.853907, 39.018809], [3.324891, 2.853907, 47.012286], [5.841736, -0.0, 25.030224], [5.841736, -0.0, 33.023701], [5.841736, -0.0, 41.017178], [2.920736, 2.921, 25.030224], [2.920736, 2.921, 33.023701], [2.920736, 2.921, 41.017178], [2.921, 2.921, -0.0], [5.841736, -0.0, 29.026963], [5.841736, -0.0, 37.02044], [5.841736, -0.0, 45.013917], [2.920736, 2.921, 29.026963], [2.920736, 2.921, 37.02044], [2.920736, 2.921, 45.013917], [2.941741, 5.739205, 27.028593], [2.941741, 5.739205, 35.02207], [2.941741, 5.739205, 43.015547], [5.732012, 2.857091, 27.028593], [5.732012, 2.857091, 35.02207], [5.732012, 2.857091, 43.015547], [2.899731, 0.102795, 23.031855], [2.899731, 0.102795, 31.025332], [2.899731, 0.102795, 39.018809], [2.899731, 0.102795, 47.012286], [0.10946, 2.984909, 31.025332], [0.10946, 2.984909, 39.018809], [0.10946, 2.984909, 47.012286]]}, "structure_after_relaxing_A": {"symbols": ["O", "O", "O", "O", "O", "O", "O", "O", "O", "O", "O", "O", "O", "O", "O", "O", "O", "O", "O", "O", "O", "O", "O", "O", "O", "O", "O", "O", "O", "O", "O", "O", "O", "Zr", "Zr", "Zr", "Sn", "Sn", "Sn", "Sn", "Sn", "Zr", "Zr", "Zr", "Ba", "Ba", "Ba", "Ba", "Ba", "Ba", "Ba", "Ba", "Ba", "Ba", "Ba", "O", "O", "O", "O", "O", "O", "O", "O", "O", "O", "O", "O", "O", "O", "O", "O", "O", "O", "O", "O", "O", "O", "O", "O", "O", "O", "O", "O", "O", "O", "O", "O", "O", "O", "O", "O", "O", "O", "O", "Sn", "Sn", "Sn", "Sn", "Sn", "Sn", "Sn", "Sn", "Sn", "Sn", "Sn", "Sn", "Sn", "Sr", "Sr", "Sr", "Pb", "Pb", "Pb", "Sr", "Sr", "Sr", "Sr", "Pb", "Pb", "Pb"], "cell": [[5.842, 0.0, 0.0], [0.0, 5.842, 0.0], [-0.000264, 0.0, 49.010655]], "positions": [[1.48704, 1.477414, 48.879412], [1.469682, 1.469628, 8.37433], [1.465075, 1.471414, 16.718967], [4.372283, 1.469784, 8.376114], [4.36964, 1.470692, 16.782871], [1.522372, 4.424164, 48.868741], [1.469526, 4.372216, 8.374326], [1.46681, 4.373281, 16.717617], [4.372126, 4.372372, 8.37611], [4.370936, 4.371041, 16.781678], [0.12024, 0.0116, 2.120917], [0.001006, 6.6e-05, 10.479304], [0.090497, -0.002047, 18.857499], [2.793163, 2.929533, 2.099069], [2.919754, 2.921066, 10.458746], [2.831207, 2.922543, 18.832557], [1.457797, 1.45242, 4.254395], [1.451235, 1.451216, 12.563724], [1.471017, 1.426636, 21.062513], [4.397624, 1.46154, 4.149675], [4.390634, 1.451372, 12.56194], [4.393159, 1.453522, 20.82375], [1.448756, 4.391441, 4.251481], [1.451079, 4.390628, 12.56372], [1.465983, 4.411243, 21.066905], [4.39015, 4.398996, 4.14956], [4.390478, 4.390784, 12.561936], [4.385522, 4.39685, 20.828275], [5.808848, 5.844558, 6.277048], [5.840706, 5.841934, 14.646356], [2.949204, 2.924273, 6.29761], [2.921958, 2.920934, 14.666914], [3.137858, 2.897914, 23.004602], [-0.013802, 0.032088, 0.025876], [5.841904, 0.0, 8.37522], [5.850301, 0.000396, 16.751583], [2.920904, 2.921, 8.37522], [2.912828, 2.921863, 16.749596], [5.849698, 0.005798, 4.198293], [5.841856, 0.0, 12.56283], [5.833191, 0.000903, 20.942503], [2.910273, 2.925708, 4.198104], [2.920856, 2.921, 12.56283], [2.935976, 2.923731, 20.934086], [2.927924, 5.846225, 2.117858], [2.920861, 5.841967, 10.469018], [2.923836, 5.843881, 18.84641], [-0.004821, 2.931809, 2.112154], [5.841899, 2.920967, 10.469032], [5.835619, 2.921691, 18.834936], [2.923188, 0.00248, 6.288281], [2.920851, 3.3e-05, 14.656642], [5.840262, 2.923398, 6.287183], [5.841814, 2.921033, 14.656628], [5.849953, 2.92851, 23.001283], [1.489455, 1.43933, 24.760886], [1.385409, 1.534747, 32.697955], [1.378099, 1.537821, 40.688338], [4.35037, 1.403679, 25.276371], [4.263526, 1.346906, 33.335454], [4.248149, 1.328898, 41.323008], [4.344707, 1.44533, 0.170468], [1.583556, 4.478616, 24.749219], [1.577946, 4.495094, 32.711948], [1.580682, 4.493973, 40.70449], [4.453383, 4.321652, 25.277115], [4.456063, 4.307253, 33.349447], [4.465959, 4.293891, 41.342077], [4.398279, 4.365759, 0.190355], [0.417739, 0.011673, 27.036043], [0.430709, 0.035413, 35.02207], [0.42671, 0.007588, 43.001296], [2.547978, 2.979453, 27.029425], [2.516581, 2.988093, 35.02207], [2.526039, 3.000956, 43.00936], [1.387845, 1.534075, 29.346847], [1.385409, 1.534747, 37.346186], [1.356755, 1.564675, 45.326245], [4.275294, 1.36154, 28.699305], [4.263526, 1.346906, 36.708686], [4.220456, 1.296547, 44.737594], [1.564578, 4.484324, 29.347526], [1.577946, 4.495094, 37.332193], [1.630199, 4.540223, 45.292047], [4.445729, 4.318231, 28.696893], [4.456063, 4.307253, 36.694693], [4.527646, 4.233234, 44.721023], [5.522719, 5.838564, 23.005518], [5.407943, 5.812015, 31.025237], [5.410763, 5.806587, 39.018809], [5.499528, 5.731912, 46.980127], [3.323649, 2.851906, 31.024978], [3.324891, 2.853907, 39.018809], [3.307671, 2.901116, 46.999934], [5.878747, -0.009218, 25.02806], [5.841736, 0.0, 33.023701], [5.839459, 0.001983, 41.009326], [2.909576, 2.910495, 25.02992], [2.920736, 2.921, 33.023701], [2.921604, 2.913971, 41.012828], [2.935458, 2.938851, 0.024676], [5.838761, 0.001773, 29.027307], [5.841736, 0.0, 37.02044], [5.856375, 0.01827, 44.991021], [2.921309, 2.927032, 29.027397], [2.920736, 2.921, 37.02044], [2.900344, 2.910135, 45.009792], [2.942675, 5.768609, 26.971269], [2.941741, 5.739205, 35.02207], [2.941553, 5.714126, 43.022209], [5.726381, 2.872209, 27.042954], [5.732012, 2.857091, 35.02207], [5.740357, 2.883603, 43.002693], [2.918214, 0.025676, 22.972439], [2.895406, 0.102321, 31.020401], [2.899731, 0.102795, 39.018809], [2.919284, 0.09332, 47.0422], [0.113386, 2.983504, 31.025046], [0.10946, 2.984909, 39.018809], [-0.018251, 3.106152, 46.985557]]}}, "run_times": ["r²SCAN relaxation of a strained layer in the DFT code, 4 runs (20 atoms): 34 to 126 s each on 16 vCPUs (Intel Xeon).", "r²SCAN bands and permittivity of a strained layer in the DFT code, 2 runs (20 atoms): 96 to 175 s each on 16 vCPUs (AMD EPYC, Intel Xeon).", "r²SCAN, HSE06, dielectric-dependent hybrid and spin–orbit levels of a strained layer in the DFT code, 2 runs (20 atoms): 162 to 269 s each on 16 vCPUs (Intel Xeon).", "r²SCAN relaxation of the superlattice (120 atoms): 214 s on 16 vCPUs (AMD EPYC)."]}